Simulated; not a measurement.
{"formula": "Rb2BiMoO4(PO4)", "space_group": "Ibca", "property": "surface energy and band edges", "of": {"face": "(0 0 1)", "termination": "2 O, with Mo at 1.00 Å beneath it as cut"}, "method": {"name": "r²SCAN on a slab, with HSE06 for the band edges that are marked so", "program": "dft", "known_error": "In our tests on ten faces, ionisation energies were on average 0.4 eV off in HSE06 and 0.8 in r²SCAN, and up to 1.1 and 1.7 too low (MgO), and seven faces' affinities 0.3 and 0.4 eV off on average, and up to 0.9 and 1.2; the surface energy is untested."}, "notes": ["The cut breaks 9.0 Rb–O (2.87 Å) bonds per nm², for the two new faces together.", "The slab is bare and stoichiometric. A learned potential (PET-OMat) chose its cut and starting positions, from which r²SCAN relaxed it, with its middle held. A reconstruction may have been missed.", "The remaining notes are on the crystal's structure and ground state.", "With spin–orbit coupling a gap in r²SCAN is usually too narrow, so it needn't be nearer the real one than the gap without."], "caution": "The crystal's structure or ground state is in some doubt; see the notes after the results.", "values": {"surface_energy_J_per_m2": 0.19, "ionisation_energy_eV": 6.37, "electron_affinity_eV": 2.5, "ionisation_energy_hse06_eV": 6.98, "electron_affinity_hse06_eV": 2.23, "gap_at_face_eV": 3.88, "tensile_surface_stress_averaged_over_directions_N_per_m": 0.1, "outer_atoms_move_out_from_slab_middle_A": {"O": -0.06}}, "structure": {"cell": {"a": 7.096, "b": 12.512, "c": 20.505}, "sites": [["Rb", "16f", 0.0352, 0.0829, 0.1572], ["Bi", "8d", 0.25, 0.3313, 0], ["Mo", "8e", 0, 0.25, 0.3371], ["P", "8d", 0.25, 0.0728, 0], ["O", "16f", 0.0604, 0.1397, 0.7885], ["O", "16f", 0.0814, 0.15, 0.0101], ["O", "16f", 0.2012, 0.2175, 0.3859], ["O", "16f", 0.224, 0.0008, 0.5594]], "relaxed_in": "r²SCAN", "starting_structure": "a calculated one from the Materials Project", "slab": {"atoms": 104, "thickness_A": 20.5, "surface_cell": {"a": 7.1, "b": 12.51, "gamma": 90.0}}}, "ground_state": {"method": "r²SCAN", "program": "dft", "energy_above_hull_meV_per_atom": 0, "magnetic_order": "none"}, "notes_on_the_results": {"notes": ["The values leave out spin–orbit coupling, which takes the crystal's gap from 3.88 to 3.61 eV, and can move both band edges.", "The remaining notes are on the crystal's structure and ground state.", "The ground state's band edges weren't searched for again with spin–orbit coupling, so its gap with that may be too wide.", "Without spin–orbit coupling, a wide gap in r²SCAN of an oxide of Bi is typically within about 10% of the measured edge of absorption."]}, "run_times": {"this_property": ["The learned potential PET-OMat, first guess at the structure, which DFT may not use (52 atoms): 14 s on 4 vCPUs (AMD EPYC).", "The learned potential PET-OMat, screening and relaxations of candidate slabs, 4 runs: from 4.2 min (at most 128 atoms, 1 face) to 22 min (at most 200 atoms, 6 faces) on 16 vCPUs (AMD EPYC), summing to 49 min.", "r²SCAN relaxation in a fixed cell, 6 runs (cell with vacuum): from 16 s (52 atoms, 6 k-points, 5 steps) to 3.6 min (104 atoms, 9 k-points, 9 steps) on 16 vCPUs, summing to 9.0 min.", "r²SCAN single point, 10 runs: from 10 s (52 atoms, 18 k-points) to 2.9 min (156 atoms, 4 k-points, cell with vacuum) on 16 vCPUs, summing to 6.3 min.", "r²SCAN single point, 2 runs (52 atoms, 2 k-points, cell with vacuum): 43 to 57 s each on 4 vCPUs (Intel Xeon).", "r²SCAN single point with band energies, 3 runs (cell with vacuum): from 71 s (104 atoms, 6 k-points, bands at 14 k-points) to 7.0 min (156 atoms, 4 k-points, bands at 14 k-points) on 16 vCPUs, summing to 11 min.", "r²SCAN single point with band energies (52 atoms, 9 k-points, bands at 1 k-point): 33 s on 4 vCPUs (Intel Xeon).", "HSE06 single point with band energies (52 atoms, 9 k-points, bands at 2 k-points): 30 s on 32 vCPUs (AMD EPYC).", "HSE06 single point, 3 runs (cell with vacuum): from 40 s to 79 s (both of those: 52 atoms, 2 k-points) on 16 vCPUs, summing to 2.8 min.", "Together these used 21 vCPU-hours.", "These runs were for 3 cuts of its faces together."]}}